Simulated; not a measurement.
{"formula": "BaPbCu2F8", "space_group": "I422", "property": "effective masses", "method": {"name": "r²SCAN without spin–orbit coupling or phonons, as the bare bands' conductivity masses, averaged over each edge's carriers at 300 K", "program": "The DFT code and BoltzTraP2 26.3.1"}, "notes": ["A carrier's mass is the harmonic mean over directions.", "The distance to the next band is the least at one k-point, among the states within 0.1 eV of the edge.", "Spin–orbit coupling on its heavy atoms can change the masses markedly.", "Spin–orbit coupling splits a degenerate valence top, and can make the holes' density-of-states mass lighter.", "The moments are held in their order, which a real crystal may have lost at 300 K. Another order, even of nearly the same energy, can halve or double a heavy mass.", "Values are capped at 50 mₑ. A heavier mass is only rough, and the interpolation's noise can make it far too light.", "The remaining notes are on the crystal's structure and ground state.", "r²SCAN can choose the wrong magnetic order, or give one to a crystal that really has none."], "caution": "Some of these results are doubtful; see the notes after them.", "values": {"electron_mass_mₑ": 48, "electron_masses_by_direction_mₑ": {"in the ab plane": 32, "along c": "over 50"}, "electron_density_of_states_mass_mₑ": 26, "effective_density_of_conduction_states_at_300_K_per_cm3": 3.2e+21, "distance_to_the_next_conduction_band_of_its_spin_eV": 0.0, "hole_mass_mₑ": 9.5, "hole_masses_by_direction_mₑ": {"in the ab plane": 6.7, "along c": "over 50"}, "hole_density_of_states_mass_mₑ": 14, "effective_density_of_valence_states_at_300_K_per_cm3": 1.3e+21, "distance_to_the_next_valence_band_of_its_spin_eV": 0.0}, "structure": {"cell": {"a": 5.857, "c": 10.842}, "sites": [["Ba", "2a", 0, 0, 0], ["Pb", "2b", 0, 0, 0.5], ["Cu", "4d", 0, 0.5, 0.25], ["F", "16k", 0.1555, 0.3285, 0.3711]], "relaxed_in": "r²SCAN", "starting_structure": "a calculated one, made by putting other elements into a structure from the Materials Project or the Crystallography Open Database and relaxing it with the learned potential PET-OMat"}, "ground_state": {"method": "r²SCAN", "program": "dft", "energy_above_hull_meV_per_atom": 14, "magnetic_order": "antiferromagnetic"}, "notes_on_the_results": {"notes": ["Electrons: 32.4 mₑ in the ab plane and 750 along c, with a harmonic mean of 47.6. Their density-of-states mass, with all bands and valleys, is 25.6 mₑ. Two bands of one spin meet at the edge, to within 5 meV.", "Holes: 6.67 mₑ in the ab plane and 67 along c, with a harmonic mean of 9.53. Their density-of-states mass, with all bands and valleys, is 13.8 mₑ. Two bands of one spin meet at the edge, to within 5 meV.", "The gap of these bands, 2.34 eV, is well under HSE06's, 4.82, but HSE06 can overstate the gaps of such compounds, so either may be the nearer.", "The magnetic cell is twice as large as the crystal's primitive cell. That folds the bands, so the next band can be the same one, brought from another wavevector.", "The remaining notes are on the crystal's structure and ground state.", "Without a U, the gap in r²SCAN of a compound with moments on an open d shell can be several times too narrow."], "on_the_method": {"known_error": "We have no test on magnets or on bands as narrow as its electrons' and holes', whose masses depend strongly on the functional, and whose real carriers often hop as small polarons."}}, "run_times": {"this_property": ["r²SCAN single point with band energies, 6 runs (24 atoms, 100 k-points, spin-polarised): from 41 s (bands at 2 k-points) to 5.1 min (bands at 320 k-points) on 16 vCPUs (Intel Xeon), summing to 14 min.", "BoltzTraP2, band interpolation and Boltzmann transport (24 atoms, 16 bands, 166 irreducible k-points): 5 s on 4 vCPUs (AMD EPYC).", "Together these used 3.7 vCPU-hours."]}}